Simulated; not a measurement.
{"formula": "V2C", "space_group": "Pbcn", "property": "core-level shift in X-ray photoemission", "of": {"line": "C 1s", "reference": "graphite, in space group 194"}, "method": {"name": "r²SCAN without spin–orbit coupling, with a core electron lifted to the Fermi level on one atom in a supercell of 48 atoms, and the valence electrons relaxed (ΔSCF). Our own script subtracts the reference crystal's result", "program": "VASP 6.6.1", "known_error": "In our tests on 43 lines of metals it missed the measured shifts by 0.3 eV on average, and Pd's and Pt's in intermetallics were about 0.6 too high."}, "notes": ["A positive shift is a higher binding energy than the reference's. The initial-state part is from the level's depth in the ground state, and the screening part is positive where the hole is screened less well than in the reference. Satellites, vibrations and surfaces are left out.", "The level's depth is from the crystal's own cell, and the screening part from two runs of the supercell with the same settings, with the hole and without. There the hole's atom is a species of its own, and the others may have softer PAW files.", "The reference was calculated at its measured structure.", "The remaining notes are on the crystal's structure and ground state.", "A real form can lie above another if it is made at high pressure or temperature. DFT can also misrank two forms, as r²SCAN puts rutile above anatase, and hcp Co above bcc."], "caution": "The crystal's structure or ground state is in some doubt; see the notes after the results.", "structure": {"cell": {"a": 4.511, "b": 5.738, "c": 5.002}, "sites": [["V", "8d", 0.2427, 0.1169, 0.0758], ["C", "4c", 0, 0.3746, 0.25]], "relaxed_in": "r²SCAN", "starting_structure": "a measured one from the Crystallography Open Database"}, "values": {"binding_energy_from_the_fermi_level_eV": 281.97, "binding_energy_shift_eV": -2.43, "initial_state_part_eV": -1.28, "screening_part_eV": -1.15, "counted_from": "the Fermi level", "reference_counted_from": "the Fermi level"}, "ground_state": {"method": "r²SCAN", "program": "our DFT code", "energy_above_hull_meV_per_atom": 9, "magnetic_order": "none"}, "notes_on_the_results": {"notes": ["The remaining notes are on the crystal's structure and ground state.", "The crystal lies 9 meV per atom above another structure of this formula, one built by analogy with a form of Nb₂C, in space group Pnma."]}, "run_times": {"this_property": ["VASP, r²SCAN ground state with its core levels, 2 runs: 23 s (4 atoms, 7,290 k-points) and 3.9 min (12 atoms, 672 k-points) on 16 vCPUs (AMD EPYC).", "VASP, r²SCAN ΔSCF core-level binding energy from a ground state and a core-hole run, 2 runs: 6.3 min (96 atoms, 48 k-points) and 15 min (48 atoms, 45 k-points) on 16 vCPUs (AMD EPYC).", "Together these used 6.7 vCPU-hours.", "Its runs, timed or not, include those on its reference."]}}